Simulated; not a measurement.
{"formula": "Sc2InO", "space_group": "Cmcm", "property": "orbital make-up of the electronic states", "method": {"name": "r²SCAN, with Löwdin's projections of the states", "program": "our DFT code", "known_error": "In our tests on 61 crystals, our DFT code and VASP agreed within 0.05 eV on a centre and 1 point on a share nine times in ten, but another choice of orbitals often changes a share by 10 to 60% of itself, and typically moves a centre by 0.1 eV, or by 0.3 for an early metal's d and 0.7 for a metal's p."}, "notes": ["Our DFT code projects the states on free atoms' orbitals, made orthogonal by Löwdin's method, and our own script averages over energy, so counts and shares are approximate.", "A shell's centre is the mean energy of the middle 80% of its filled states, over all its element's atoms, and its marks are the means around their 10% and 90% points. Its count includes its share of the bonds, so a formally empty shell has one too.", "What a shell has below the lowest energy that is counted, as in the 2s bands of N, O and F, is left out, so its count can be short.", "Energies are from the Fermi level, and states are counted down to −12 eV, or −17 for In 5s. A shell may have gaps between its marks, so its centre is a mean and needn't be a level. Weight in a distant band can pull a mark far out, and the centre too.", "Densities of states are of both spins, and are converged to about 5%, except beside narrow peaks and in dips. Those at the Fermi level are averaged over about 0.1 eV, so beside a steep edge they take in its tail.", "The rest of the states lies in shells that aren't named, such as most elements' outer s, or in no orbital, as between the atoms. Most metals' empty p shells aren't projected on, so their neighbours' counts and shares take in part of that weight.", "The d shell of Sc is wide enough to take in part of the neighbours' states, so its weight in the filled states and at the Fermi level can be too high.", "These states are calculated without spin–orbit coupling, which would split In 5p."], "structure": {"cell": {"a": 4.226, "b": 15.633, "c": 4.237}, "sites": [["Sc", "4c", 0, 0.0844, 0.25], ["Sc", "4c", 0, 0.7496, 0.25], ["In", "4c", 0, 0.423, 0.25], ["O", "4c", 0, 0.2177, 0.25]], "relaxed_in": "r²SCAN", "starting_structure": "a calculated one from the Alexandria database"}, "values": {"filled_shells": {"Sc 3d": {"electrons_per_atom": 1.7, "centre_eV": -2.52, "lower_mark_eV": -6.8, "upper_mark_eV": -0.3}, "In 5s": {"electrons_per_atom": 1.2, "centre_eV": -5.72, "lower_mark_eV": -7.7, "upper_mark_eV": -3.1}, "In 5p": {"electrons_per_atom": 2.5, "centre_eV": -1.99, "lower_mark_eV": -5.6, "upper_mark_eV": -0.5}, "O 2p": {"electrons_per_atom": 4.9, "centre_eV": -6.53, "lower_mark_eV": -7.4, "upper_mark_eV": -5.6}}, "states_at_the_fermi_level_per_eV_per_atom": 0.41, "mean_states_per_eV_per_atom_in_ranges_from_the_fermi_level": {"−1.5 to 0 eV": 0.49, "−0.3 to 0 eV": 0.46, "0 to 0.3 eV": 0.4, "0 to 1.5 eV": 0.54}, "shares_at_the_fermi_level_percent": {"Sc 3d": 73, "In 5p": 20, "O 2p": 2, "In 5s": 1, "the rest": 4}, "states_at_the_fermi_level_per_eV_per_atom_of_its_element": {"Sc 3d": 0.6, "In 5s": 0.021, "In 5p": 0.34, "O 2p": 0.025}}, "ground_state": {"method": "r²SCAN", "program": "our DFT code", "energy_above_hull_meV_per_atom": 31, "magnetic_order": "none"}, "notes_on_the_results": {"notes": ["Within 1.5 eV of the Fermi level the density of states, per eV and atom and averaged over about 0.1 eV, is highest (0.81) at +1.00 eV. Within 1.5 eV of the Fermi level it is lowest (0.28) at +0.35 eV."]}, "run_times": {"this_property": ["Our DFT code, r²SCAN single point with density of states (8 atoms, 9×9×9 k-mesh, 16×16×16 k-mesh for the density of states): 24 s on 16 vCPUs (AMD EPYC)."]}}